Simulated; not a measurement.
{"formula": "Sr2Rh2Zn", "space_group": "Immm", "property": "optical response and colour of a metal", "method": {"name": "r²SCAN", "program": "dft", "known_error": "In our tests on 21 metals, its reflectance near 633 nm missed the measured one by 4 percentage points in the median, but by 19 to 28 in copper, TiN and AuAl₂, and in an earlier test by 38 in VN."}, "notes": ["The spectrum is that of independent particles, without local fields or spin–orbit coupling. The free electrons' damping isn't calculated, but taken as 0.1 eV. The transitions between bands are smeared by 0.1 eV, and their lifetimes, which would smooth peaks and dips, are left out.", "A reflectance is a flat surface's at normal incidence, and the colour is that of its mirror reflection in daylight. They and ε are means over polarisations. The film is free-standing and has that mean ε, and the sunlight is AM1.5G. The sphere is far smaller than the wavelength, and a value for a range is a mean over photon energy. The dip is the lowest clear local minimum from 390 to 750 nm, and its place is only rough.", "The lowest plasmon is taken as the first energy at which ε₁ rises through zero with an ε₂ under 2, or under 5 if that zero is sharp. The strongest peak of energy loss can lie far higher."], "values": {"unscreened_plasma_energy_of_free_electrons_eV": 3.74, "least_unscreened_plasma_energy_over_polarisations_eV": 2.92, "polarisation_of_plasmon_and_onset": "along b", "lowest_plasmon_eV": 6.33, "interband_onset_eV": null, "reflectance_percent": {"450 nm": 43, "550 nm": 46, "633 nm": 48, "650 nm": 49}, "permittivity_at_633_nm": {"ε1": -0.03, "ε2": 13}, "dip_in_reflectance": {"wavelength_nm": 480, "reflectance_percent": 42}, "interband_ε2": {"0.5 eV": 44, "0.75 eV": 23, "1 eV": 17, "1.25 eV": 22, "1.5 eV": 15, "2 eV": 13, "3 eV": 9.8, "5 eV": 3.6}, "plasmonic_quality_−ε1/ε2_at_633_nm": 0.0, "colour_CIELAB": {"L*": 74, "a*": 1, "b*": 3, "C*": 4}, "sunlight_absorbed_by_an_opaque_piece_percent": 48, "daylight_through_a_10_nm_film_percent": 35, "width_of_hyperbolic_range_eV": 0.0, "absorption_of_a_small_sphere_in_water_um2_per_um3": {"400 to 700 nm": 19, "700 to 1350 nm": 7.0}, "mean_interband_ε2_from_800_to_2500_nm": 22}, "structure": {"cell": {"a": 4.175, "b": 5.819, "c": 9.228}, "sites": [["Sr", "4i", 0, 0, 0.3007], ["Rh", "4g", 0, 0.2558, 0], ["Zn", "2b", 0, 0.5, 0.5]], "relaxed_in": "r²SCAN", "starting_structure": "a calculated one, made by putting other elements into a structure from the Materials Project or the Crystallography Open Database and relaxing it with the learned potential PET-OMat"}, "ground_state": {"method": "r²SCAN", "program": "dft", "energy_above_hull_meV_per_atom": 0, "magnetic_order": "none"}, "notes_on_the_results": {"notes": ["The free electrons' plasma energy is 3.74 eV (4.0 along a, 4.2 along b and 2.9 along c). The plasmon is given for light polarised along b, where the crystal conducts best. That polarisation's ε₁ first rises through zero at 1.76 eV, but with an ε₂ of 9.5 that is too damped to count as a plasmon. The lowest zero that is sharp, or has little loss, is the plasmon at 6.33 eV. By axis, the lowest plasmons are: 6.79 eV (a zero at 0.98 eV is too damped) along a, 6.33 eV (a zero at 1.76 eV is too damped) along b and none under 8 eV (a zero at 0.76 eV is too damped) along c.", "For light polarised along b, the ε₂ of the transitions between bands is already over 1 at 0.3 eV, the lowest energy that is looked at, so no onset is given. A clear window, in which it stays under 1 just above the plasmon, is looked for only where the plasmon lies under 5 eV.", "At 633 nm, by axis, ε is −7.1 + 14i along a, 2.6 + 11i along b and 4.4 + 15i along c. Depending on the polarisation, it reflects 60% along a, 41% along b and 44% along c, a contrast of 20 points by the unrounded values.", "Between 0.5 and 5 eV, a small sphere of it in water absorbs with its most prominent peak at 4.95 eV, where its cross-section for each volume is 120 μm² per μm³ and ε is −1.9 + 3.1i for the polarisation that absorbs most. The sphere's plasmon needs ε₁ near −3.5 and a small ε₂.", "From 0.77 eV to 3.68 eV, ε₁ is negative for one polarisation and positive for another, and that is the widest of several such stretches. But to count as hyperbolic it has to be larger in size than ε₂ in both, and no such range is 0.05 eV wide. Within that stretch it comes nearest at 1.16 eV, where ε is 7.8 + 37i along a, −13 + 14i along b and 7.8 + 8.8i along c."]}, "run_times": {"this_property": ["r²SCAN single point with independent-particle optics (5 atoms, 576 k-points, 53 empty bands): 13 min on 4 vCPUs (AMD EPYC)."]}}